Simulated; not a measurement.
{"formula": "Sc2PdZn5", "space_group": "Cmcm", "property": "electric field gradients and quadrupole couplings", "method": {"name": "r²SCAN", "program": "our DFT code", "known_error": "In our tests on 74 crystals, 83 quadrupole couplings of various elements lay typically 10% from the measured ones, and within 25% four times in five, though small ones can be far off."}, "notes": ["The gradients are for atoms at rest. Vzz is the tensor's principal value of largest size. A coupling is the size of eQVzz/h, for the isotope's tabulated quadrupole moment Q (Stone, IAEA, INDC(NDS)-0833, 2021). A site's number counts its element's sites in the structure's order.", "The gradient at Pd is what is left of large parts that cancel. In our repeats of gradients over 0.3 × 10²¹ V/m² that passed our other checks, our DFT code's and VASP's sizes differed by over a quarter at 3 of 36 sites of Pd and 12 of 55 of Pt."], "caution": "Some of these results are doubtful; see the notes after them.", "values": {"sites": {"Sc1": {"Vzz_1e21_V_per_m2": 3.47, "asymmetry": 0.22, "Vzz_axis": "at 57° to its shortest bond (to Zn)", "isotope": "45Sc", "quadrupole_coupling_size_MHz": 18.4, "highest_NQR_line_MHz": 3.93}, "Sc2": {"Vzz_1e21_V_per_m2": -2.09, "asymmetry": 0.12, "Vzz_axis": "along a", "isotope": "45Sc", "quadrupole_coupling_size_MHz": 11.1, "highest_NQR_line_MHz": 2.38}, "Pd": {"Vzz_1e21_V_per_m2": 12.5, "asymmetry": 0.57, "isotope": "105Pd", "quadrupole_coupling_size_MHz": 199, "highest_NQR_line_MHz": 56.6}, "Zn1": {"Vzz_1e21_V_per_m2": 6.94, "asymmetry": 0.46, "isotope": "67Zn", "quadrupole_coupling_size_MHz": 20.5, "highest_NQR_line_MHz": 5.92}, "Zn2": {"Vzz_1e21_V_per_m2": -4.53, "asymmetry": 0.45, "isotope": "67Zn", "quadrupole_coupling_size_MHz": 13.4, "highest_NQR_line_MHz": 3.87}, "Zn3": {"Vzz_1e21_V_per_m2": -3.81, "asymmetry": 0.42, "isotope": "67Zn", "quadrupole_coupling_size_MHz": 11.3, "highest_NQR_line_MHz": 3.27}}}, "structure": {"cell": {"a": 3.491, "b": 16.903, "c": 9.05}, "sites": [["Sc", "4a", 0, 0, 0], ["Sc", "4c", 0, 0.1698, 0.25], ["Pd", "4c", 0, 0.5409, 0.25], ["Zn", "4c", 0, 0.39, 0.25], ["Zn", "8f", 0, 0.2154, 0.6042], ["Zn", "8f", 0, 0.3676, 0.5194]], "relaxed_in": "r²SCAN", "starting_structure": "a calculated one from the Alexandria database"}, "ground_state": {"method": "r²SCAN", "program": "our DFT code", "energy_above_hull_meV_per_atom": 78, "magnetic_order": "none"}, "notes_on_the_results": {"notes": ["At Pd, Zn1, Zn2 and Zn3, a coarser mesh of k-points may change the gradient by up to a quarter, or by 0.04 × 10²¹ V/m² where it is small."]}, "run_times": {"this_property": ["Our DFT code, r²SCAN single point with electric field gradients, 2 runs (16 atoms): 22 s (320 k-points) and 33 s (720 k-points) on 16 vCPUs (Intel Xeon)."]}}